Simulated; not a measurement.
{"formula": "ScNbCoRu", "space_group": "P4mm", "property": "magnetic moments under pressure", "method": {"name": "r²SCAN, from cells of slightly less and more volume with the shape and atoms relaxed, at 0 K", "program": "dft", "known_error": "In our tests of r²SCAN on three strongly magnetic metals, the net moment's fall with pressure was within 12% of the measured one in two of them, but three times too small in YFe₂, and in 29 crystals whose d ln m/d ln V was 1 or more, another meta-GGA found no magnetic order in half, and typically differed by a factor of two in the rest."}, "notes": ["The remaining notes are on the crystal's structure and ground state.", "r²SCAN puts the magnetic metals Cr, Fe and Co too low in energy beside many of their compounds, so one that has been made can seem unstable, most of all where that element is among its competing phases.", "r²SCAN can give a metal moments that are too large, or that the real one lacks, and can choose the wrong order."], "values": {"log_moment_slope_with_log_volume": 1.4, "hydrostatic_bulk_modulus_GPa": 156}, "structure": {"cell": {"a": 3.138, "c": 6.367}, "sites": [["Sc", "1a", 0, 0, 0], ["Nb", "1a", 0, 0, 0.4918], ["Co", "1b", 0.5, 0.5, 0.2608], ["Ru", "1b", 0.5, 0.5, 0.729]], "relaxed_in": "r²SCAN", "starting_structure": "a calculated one from the Alexandria database"}, "ground_state": {"method": "r²SCAN", "program": "dft", "energy_above_hull_meV_per_atom": 22, "magnetic_order": "ferromagnetic"}, "notes_on_the_results": {"notes": ["With 2% less and more volume (steps of 0.02 in ln V), and the shape and atoms relaxed, in the same magnetic order, the pressure changes by +3.27 and −2.99 GPa, which is a bulk modulus of 156 GPa. Each 1% of volume changes a by 0.28% and c by 0.43%.", "The integral of the spin density's size, which is 0.50 μB per atom, changes by −2.59% when squeezed and by +3.02% when stretched, so d ln m/d ln V is 1.40. The net moment changes by −0.001 and −0.001 μB per formula unit."]}, "run_times": {"this_property": ["r²SCAN relaxation in a fixed cell, 5 runs (4 atoms, 3,150 k-points, spin-polarised): from 21 s (4 steps) to 42 s (2 steps) on 16 vCPUs, summing to 2.6 min."]}}